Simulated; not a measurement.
{"formula": "Ti8S3", "space_group": "C2/m", "property": "a calculation that gave no result", "of": {"calculation": "small strains"}, "method": {"name": "small strains, for the crystal as relaxed in r²SCAN", "program": "The DFT code for the ground state"}, "notes": ["The remaining notes are on the crystal's structure and ground state.", "r²SCAN can give a metal moments that are too large, or that the real one lacks, and can choose the wrong order."], "caution": "The crystal's structure or ground state is in some doubt; see the notes after the results.", "structure": {"cell": {"a": 24.967, "b": 3.317, "c": 19.18, "beta": 122.84}, "sites": [["Ti", "4i", 0.0092, 0, 0.4119], ["Ti", "4i", 0.0111, 0, 0.9256], ["Ti", "4i", 0.0602, 0, 0.7807], ["Ti", "4i", 0.1527, 0, 0.7017], ["Ti", "4i", 0.1632, 0, 0.3445], ["Ti", "4i", 0.2001, 0, 0.9684], ["Ti", "4i", 0.2345, 0, 0.5405], ["Ti", "4i", 0.2821, 0, 0.8929], ["Ti", "4i", 0.2957, 0, 0.3726], ["Ti", "4i", 0.3042, 0, 0.75], ["Ti", "4i", 0.3291, 0, 0.1618], ["Ti", "4i", 0.3781, 0, 0.5689], ["Ti", "4i", 0.4051, 0, 0.0851], ["Ti", "4i", 0.4213, 0, 0.9288], ["Ti", "4i", 0.4315, 0, 0.4444], ["Ti", "4i", 0.4496, 0, 0.7777], ["S", "4i", 0.0542, 0, 0.3231], ["S", "4i", 0.107, 0, 0.1847], ["S", "4i", 0.1289, 0, 0.5324], ["S", "4i", 0.1302, 0, 0.0284], ["S", "4i", 0.257, 0, 0.2206], ["S", "4i", 0.4277, 0, 0.3092]], "relaxed_in": "r²SCAN", "starting_structure": "a measured one from the Crystallography Open Database"}, "ground_state": {"method": "r²SCAN", "program": "dft", "energy_above_hull_meV_per_atom": 9, "magnetic_order": "ferrimagnetic", "kind_of_order_is_decided_in_this_method": false}, "notes_on_the_results": {"notes": ["A strained cell's calculation didn't finish.", "The remaining notes are on the crystal's structure and ground state.", "The magnetic order is undecided, since the lowest states are too close to rank with confidence."]}, "run_times": {"this_calculation": ["r²SCAN relaxation in a fixed cell for the elastic constants, out of memory (44 atoms, 14×14×14 k-mesh, spin-polarised): 58 s on 16 vCPUs (AMD EPYC)."]}}